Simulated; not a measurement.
{"formula": "LiMnPaSe4", "space_group": "Imma", "property": "altermagnetism and spin splitting", "method": {"name": "r²SCAN+rVV10", "program": "dft", "known_error": "Its classing of a given order agreed with a second analysis for all 137 antiferromagnets in our tests, so it is as sure as the calculated order and structure."}, "notes": ["The values leave out spin–orbit coupling.", "The remaining notes are on the crystal's structure and ground state.", "Few compounds of Pa have been made, so a missing competing phase is likelier than usual.", "Without a U, the gap in r²SCAN+rVV10 of a compound with moments on an open d shell can be several times too narrow.", "With spin–orbit coupling a gap in r²SCAN+rVV10 is usually too narrow, so it needn't be nearer the real one than the gap without.", "r²SCAN+rVV10 can choose the wrong magnetic order, or give one to a crystal that really has none."], "caution": "The crystal's structure or ground state is in some doubt; see the notes after the results.", "values": {"is_altermagnet": false, "largest_spin_moment_within_a_sphere_μB": 4.33, "best_other_order_less_best_altermagnet_meV_per_magnetic_atom": -9.4}, "structure": {"cell": {"a": 7.843, "b": 8.477, "c": 10.506}, "sites": [["Li", "4e", 0, 0.25, 0.6604], ["Mn", "4c", 0.25, 0.25, 0.25], ["Pa", "4a", 0, 0, 0], ["Se", "8h", 0, 0.0345, 0.2575], ["Se", "8i", 0.2349, 0.25, 0.9891]], "relaxed_in": "r²SCAN+rVV10", "starting_structure": "a calculated one from the Alexandria database"}, "ground_state": {"method": "r²SCAN+rVV10", "program": "dft", "energy_above_hull_meV_per_atom": 28, "magnetic_order": "antiferromagnetic"}, "notes_on_the_results": {"notes": ["In the calculated order, spins are opposed in all of the Mn–Mn pairs at 3.92 Å. The real crystal's pattern can be another.", "It isn't an altermagnet, since a translation takes one spin's atoms to the other's, which makes the two spins' bands the same at every k-point. Of the orders that were searched, the best altermagnet lies 9.4 meV per Mn higher. That compares the best order of each sort on the structure and k-points of the search's rougher runs, and so leaves out what each gains by relaxing.", "The remaining notes are on the crystal's structure and ground state.", "The ground state's band edges weren't searched for again with spin–orbit coupling, so its gap with that may be too wide."]}}